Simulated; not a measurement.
{"formula": "LiY(BH4)4", "space_group": "P-42m", "property": "Pockels effect", "method": {"name": "r²SCAN perturbation theory for χ⁽²⁾, the Raman tensors and the Born charges, and r²SCAN+rVV10 finite displacements for the vibrations at Γ, in a clamped cell at 0 K and at low optical frequency", "program": "The DFT code, with our own scripts for combining those by Veithen, Gonze and Ghosez's formula", "known_error": "In our tests on ten bulk crystals with gaps over 1.5 eV in r²SCAN, a main entry was typically 16% from the measured one and 0.6 to 1.3 times it, but three or four times off against films of AlN and GaN, and other entries were rougher."}, "notes": ["r is in Voigt's notation, with x, y and z along a, b and c. Symmetry gives the entries that aren't listed, and all change sign in the inverted crystal.", "Each largest value is over all polarisations of the light and directions of the field. The field's sense, which isn't given, is the one that makes r positive, and its parts' signs follow that.", "A field E changes the refractive index n by −n³rE/2.", "The groups that contain hydrogen are held in one orientation here. In a real crystal such groups often turn or are disordered, which can average their share of the effect away.", "The remaining notes are on the crystal's structure and ground state.", "The gap in r²SCAN+rVV10 is typically 20 to 30% too narrow, by our tests."], "structure": {"cell": {"a": 6.127, "c": 5.538}, "sites": [["Li", "1a", 0, 0, 0], ["Y", "1d", 0.5, 0.5, 0], ["B", "4n", 0.2517, 0.2517, 0.2197], ["H", "4n", 0.131, 0.131, 0.3258], ["H", "4n", 0.2344, 0.2344, 0.9974], ["H", "8o", 0.2131, 0.4442, 0.2664]], "relaxed_in": "r²SCAN+rVV10", "starting_structure": "a calculated one from the Materials Project"}, "values": {"largest_r_pm_per_V": 2.06, "largest_n3r_pm_per_V": 8.11, "largest_n3r_over_the_permittivity_along_the_field_pm_per_V": 1.94, "of_the_largest_r": {"light_polarised": "at θ = 48° from z and φ = 45° from x", "field": "at θ = 73° from z and φ = 45° from x", "electrons_part_pm_per_V": 0.95, "ions_part_pm_per_V": 1.11, "clamped_permittivity_along_the_field": 4.33, "vibrations_that_give_most": [{"frequency_cm-1": 180, "part_pm_per_V": 0.45, "kinetic_energy": "52% on B, 27% on H and 21% on Y"}, {"frequency_cm-1": 301, "part_pm_per_V": 0.38, "kinetic_energy": "91% on Li"}]}, "of_the_largest_n3r_over_the_permittivity": {"light_polarised": "at θ = 54° from z and φ = 45° from x", "field": "at θ = 52° from z and φ = 45° from x", "refractive_index": 1.585, "r_pm_per_V": 1.93, "electrons_part_pm_per_V": 0.97, "ions_part_pm_per_V": 0.96, "clamped_permittivity_along_the_field": 3.97, "vibrations_that_give_most": [{"frequency_cm-1": 180, "part_pm_per_V": 0.35, "kinetic_energy": "52% on B, 27% on H and 21% on Y"}, {"frequency_cm-1": 301, "part_pm_per_V": 0.3, "kinetic_energy": "91% on Li"}]}, "r_pm_per_V": {"r41": -1.97, "r63": -1.13}, "electrons_parts_pm_per_V": {"r41": -0.87, "r63": -0.79}, "ions_parts_pm_per_V": {"r41": -1.1, "r63": -0.34}, "refractive_indices_for_light_polarised": {"across c": 1.612, "along c": 1.539}}, "ground_state": {"method": "r²SCAN+rVV10", "program": "dft", "energy_above_hull_meV_per_atom": 15, "magnetic_order": "none"}, "notes_on_the_results": {"notes": ["The electrons' response keeps r²SCAN's own gap, which is about 6.2 eV on its k-mesh, though a mesh can miss the band edges. The cell is clamped, as above its acoustic resonances, so the part that a piezoelectric strain adds is left out.", "The product n³r is largest for about the same light and field as r."]}, "run_times": {"this_property": ["r²SCAN DFPT Raman tensors and χ⁽²⁾ with their ground state (22 atoms, 3×3×3 k-mesh, 4×4×4 k-mesh for the density and further k-points of its own for the field's response): 32 s on 16 vCPUs (Intel Xeon).", "r²SCAN+rVV10 finite-difference Γ-point phonons with their ground state (22 atoms, 48 k-points): 46 s on 16 vCPUs (AMD EPYC).", "r²SCAN DFPT permittivity and Born charges with their ground state (22 atoms, 48 k-points, further k-points of its own for the field's response): 9 s on 16 vCPUs (AMD EPYC).", "Together these used 23 vCPU-minutes."]}}